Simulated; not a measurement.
{"formula": "SbSBr", "space_group": "Pnma", "property": "refractive index and optical absorption", "method": {"name": "r²SCAN+rVV10 by independent particles, moved to HSE06's gap, without excitons, local fields, phonons or spin–orbit coupling", "program": "dft", "known_error": "In our tests on 54 crystals with direct gaps over 1.2 eV, it missed the refractive index measured below the gap by 3% on average, while Abbe numbers were about a quarter too high, and absorption near the edge was often only half the measured."}, "notes": ["Local fields would lower the index and the absorption most for light polarised perpendicular to its chains. If p, d or f levels of Sb form a band edge, spin–orbit coupling mixes them, which can brighten a weak or forbidden transition, though not one that parity forbids, and can shrink the spread between polarisations.", "The onsets share the error of HSE06's gap. In our tests on 150 semiconductors to which it gave 1 to 4 eV, HSE06 missed the measured gap by 0.3 eV on average, and was up to about 1 eV too narrow in ionic ones.", "Coordinates of k are in the reciprocal axes of the conventional cell.", "The remaining notes are on the crystal's structure and ground state.", "The gap in r²SCAN+rVV10 is typically 20 to 30% too narrow, by our tests."], "caution": "Some of these results are doubtful; see the notes after them.", "structure": {"cell": {"a": 8.332, "b": 3.948, "c": 9.774}, "sites": [["Sb", "4c", 0.1199, 0.25, 0.1331], ["S", "4c", 0.339, 0.25, 0.4531], ["Br", "4c", 0.013, 0.25, 0.6762]], "relaxed_in": "r²SCAN+rVV10", "starting_structure": "a calculated one from the Materials Project"}, "values": {"refractive_index_at_long_wavelengths": 2.84, "electronic_permittivity": 8.05, "refractive_index_at_589_nm": 3.15, "refractive_index_at_589_nm_by_polarisation": {"along a": 2.82, "along b": 3.4, "along c": 3.2}, "birefringence_at_long_wavelengths": 0.428, "birefringence_at_589_nm": 0.578, "abbe_number": null, "onset_of_direct_absorption_at_1_per_μm_eV": 2.63, "onset_above_band_gap_eV": 0.24, "onset_of_direct_absorption_at_10_per_μm_eV": 2.99, "direct_absorption_at_589_nm_per_μm": 0, "efficiency_of_an_ideal_solar_cell_0.5_μm_thick_by_direct_absorption_percent": 8.9}, "ground_state": {"method": "r²SCAN+rVV10", "program": "dft", "energy_above_hull_meV_per_atom": 0, "magnetic_order": "none"}, "notes_on_the_results": {"notes": ["Every transition is moved up by 0.46 eV, which makes the least direct gap 2.57 eV, as in HSE06. The band gap in HSE06 is 2.39 eV, and without phonons nothing is absorbed between the two.", "The transition across r²SCAN+rVV10's least direct gap, at a point near k = (0.21, 0, 0.37), is weak: its Kane energy 2|p|²/m is 0.27 eV, as a mean over polarisations (0.39 along a, 0.00 along b and 0.42 along c). The first transition at that point whose mean Kane energy is 1 eV or more lies 0.28 eV higher.", "Some polarisation reaches 1 per μm at 2.60 eV, and at 2.83 eV all of them do, a spread of 0.23 eV. By axis, it is first reached at 2.60 eV along a, 2.83 eV along b and 2.61 eV along c.", "Up to 10 eV, the mean ε₂, smoothed, has a peak of 16 at 4.7 eV.", "The mean index rises by 0.3528 from 656 to 486 nm, for an Abbe number of 6.1, which doesn't count, since the crystal absorbs at or near those wavelengths.", "Sunlight (AM1.5G) offers 7.7 mA/cm² above the band gap of 2.39 eV, of which a film 500 nm thick on a mirror, with no reflection at its front, absorbs 4.7 by direct transitions. With only the radiative loss of a perfect absorber with that gap, a film's efficiency would be 8.9%.", "Spin–orbit coupling, which is left out, narrows the least direct gap by 0.10 eV, and may move the onsets by as much.", "The remaining notes are on the crystal's structure and ground state.", "The crystal's relaxation began in space group Pna2_1 with 12 atoms in the primitive cell, and ended within 0.03 Å of the higher symmetry of space group Pnma."]}, "run_times": {"this_property": ["HSE06 single point with band energies (12 atoms, 32 k-points, bands at 4 k-points): 32 s on 16 vCPUs (AMD EPYC).", "r²SCAN+rVV10 single point with independent-particle optics, 2 runs (12 atoms, 60 k-points): 32 s (1 k-point for the optics, 22 empty bands) and 5.1 min (58 empty bands) on 4 vCPUs (AMD EPYC).", "Together these used 31 vCPU-minutes."]}}